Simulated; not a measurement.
{"formula": "Mg3Pd13", "space_group": "Amm2", "property": "Bader charges", "method": {"name": "r²SCAN, with Bader's analysis of the density", "program": "our DFT code", "known_error": "In our tests on over 100 crystals, our DFT code's and VASP's mean charges of an element differed by 0.01 e in the median, and by about 0.3 e at most, in perchlorates, where our DFT code's match a calculation with all the electrons."}, "notes": ["Sites are numbered by element in the order of the structure's list, and are given only where an element's atoms differ by 0.05 e or more.", "A Bader charge is not an oxidation state: in a salt it's usually smaller, and in an alloy it also counts how the atoms share the space.", "Our own script averages the atoms' charges, and gives any maximum of the density on a bond between two like atoms of a non-metal or metalloid to those atoms.", "Electrons between the atoms, as in an electride, count as an atom's unless the density has a maximum there."], "structure": {"cell": {"a": 7.976, "b": 7.718, "c": 7.856}, "sites": [["Mg", "2a", 0, 0, 0], ["Mg", "4c", 0.2593, 0, 0.2828], ["Pd", "2a", 0, 0, 0.5267], ["Pd", "2b", 0.5, 0, 0.0217], ["Pd", "2b", 0.5, 0, 0.525], ["Pd", "4c", 0.2479, 0, 0.7702], ["Pd", "4d", 0, 0.2364, 0.2666], ["Pd", "4e", 0.5, 0.2493, 0.773], ["Pd", "8f", 0.248, 0.245, 0.0243]], "relaxed_in": "r²SCAN", "starting_structure": "a calculated one from the Alexandria database"}, "values": {"mean_charges_e": {"Mg": 1.61, "Pd": -0.37}, "charges_of_unlike_sites_e": {"Pd1": -0.27, "Pd2": -0.25, "Pd3": -0.31, "Pd4": -0.18, "Pd5": -0.6, "Pd6": -0.31, "Pd7": -0.45}, "mean_basin_volumes_Å3": {"Mg": 5.4, "Pd": 17.4}}, "ground_state": {"method": "r²SCAN", "program": "our DFT code", "energy_above_hull_meV_per_atom": 15, "magnetic_order": "none"}, "run_times": {"this_property": ["Our DFT code, r²SCAN single point with Bader charges (16 atoms, 392 k-points): 33 s on 16 vCPUs (AMD EPYC)."]}}